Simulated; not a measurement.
{"formula": "La6SbAs2P3", "space_group": "C2/m", "property": "electric field gradients and quadrupole couplings", "method": {"name": "r²SCAN+rVV10", "program": "dft", "known_error": "In our tests on 74 crystals, 83 quadrupole couplings of various elements lay typically 10% from the measured ones, and within 25% four times in five, though small ones can be far off."}, "notes": ["The gradients are for atoms at rest. Vzz is the tensor's principal value of largest size. A coupling is the size of eQVzz/h, for the isotope's tabulated quadrupole moment Q (Stone, IAEA, INDC(NDS)-0833, 2021). A site's number counts its element's sites in the structure's order.", "Spin–orbit coupling is left out, which can move the gradients at and beside Sb. In our tests it moved some heavy elements' by next to nothing, and Bi's in Bi₂Se₃ by over half."], "caution": "The crystal's structure or ground state is in some doubt; see the notes after the results.", "structure": {"cell": {"a": 19.029, "b": 4.358, "c": 8.744, "beta": 103.35}, "sites": [["La", "4i", 0.1663, 0, 0.586], ["La", "4i", 0.172, 0, 0.0834], ["La", "4i", 0.4991, 0, 0.264], ["Sb", "2a", 0, 0, 0], ["As", "4i", 0.3328, 0, 0.6654], ["P", "2c", 0, 0, 0.5], ["P", "4i", 0.3336, 0, 0.1681]], "relaxed_in": "r²SCAN+rVV10", "starting_structure": "a calculated one from the Alexandria database"}, "values": {"sites": {"La1": {"Vzz_1e21_V_per_m2": 0.24, "asymmetry": 0.78, "isotope": "139La", "quadrupole_coupling_size_MHz": 1.18, "highest_NQR_line_MHz": 0.237}, "La2": {"Vzz_1e21_V_per_m2": -1.91, "asymmetry": 0.15, "isotope": "139La", "quadrupole_coupling_size_MHz": 9.5, "highest_NQR_line_MHz": 2.03}, "La3": {"Vzz_1e21_V_per_m2": 1.52, "asymmetry": 0.53, "isotope": "139La", "quadrupole_coupling_size_MHz": 7.59, "highest_NQR_line_MHz": 1.58}, "Sb": {"Vzz_1e21_V_per_m2": 1.08, "asymmetry": 0.45, "isotope": "121Sb", "quadrupole_coupling_size_MHz": 14.2, "highest_NQR_line_MHz": 4.12}, "As": {"Vzz_1e21_V_per_m2": 0.38, "asymmetry": 0.15, "Vzz_axis": "at 63° to its shortest bond (to La)", "isotope": "75As", "quadrupole_coupling_size_MHz": 2.85, "highest_NQR_line_MHz": 1.43}, "P1": {"Vzz_1e21_V_per_m2": 0.66, "asymmetry": 0.49}, "P2": {"Vzz_1e21_V_per_m2": -0.41, "asymmetry": 0.15}}}, "ground_state": {"method": "r²SCAN+rVV10", "program": "dft", "energy_above_hull_meV_per_atom": 22, "magnetic_order": "none"}, "notes_on_the_results": {"notes": ["By Löwdin's projections, As's p orbital along the axis of Vzz holds 1.32 electrons, and the two across it 1.33 each on average. These counts move charge from anions to cations, so they compare only between sites with like neighbours, and to about 0.03 electron. In our tests an imbalance of under 0.2 electron followed the gradient poorly.", "At La1, La2, La3, Sb, P1 and P2, a coarser mesh of k-points may change the gradient by up to a quarter, or by 0.04 × 10²¹ V/m² where it is small.", "The remaining notes are on the crystal's structure and ground state.", "The ground state's bands, in r²SCAN+rVV10, touch or overlap only slightly, and that functional can close a real gap."]}, "run_times": {"this_property": ["r²SCAN+rVV10 single point with electric field gradients, 2 runs (12 atoms): 17 s (288 k-points) and 29 s (600 k-points) on 16 vCPUs (AMD EPYC).", "r²SCAN+rVV10 single point (12 atoms, 288 k-points): 30 s on 16 vCPUs (AMD EPYC).", "Together these used 20 vCPU-minutes."]}}